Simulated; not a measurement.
{"step": "SiClN(CH3)2* → N(CH3)2* + SiCl*", "face": "C54-TiSi₂(131)", "about": "Part of a network of reactions for the thermal atomic layer deposition of TiSi2 on itself. The slab was cut from the crystal at rev-vdW-DF2's lattice (a = 4.805, b = 8.267, c = 8.541 Å), and is 7.5 Å thick, with its lowest 50% of atoms held and Si and Ti outermost. In rev-vdW-DF2 its surface energy is 10% above that of the lowest face that was tried, (111), at chemical potentials midway between those of the film's equilibria with its two neighbouring solids. In rev-vdW-DF2's tests of this slab with Cl, CO and an adatom, a finer k-mesh than the energies' moved an energy of adsorption by up to 0.01 eV (0.8%), a wider cell (where the site was the same) by 0.008 eV (0.5%), and more held layers by 0.01 eV (0.7%), where the percentages are of those energies' mean size. By rev-vdW-DF2's static energies this ending would take up more Si even at the film's Si-poor limit, so a lone fragment here binds to a face that would probably be partly covered. The film is taken to be this form of the crystal, though it may grow in another, or be amorphous.", "method": "Plane-wave PAW DFT in our DFT code. rev-vdW-DF2 made the structures and vibrations, from starts that learned potentials proposed, and r²SCAN+rVV10, optB88-vdW and RPBE are single points on those structures. optB88-vdW is close kin to rev-vdW-DF2, so their agreement shows little, and RPBE has no dispersion, so it binds large fragments too weakly. A star marks what is adsorbed. Each fragment is alone in its cell on a clean face, where a film that grows is crowded and rough. Energies are electronic, with no zero-point energy unless they say so. The slab is Ti24Si48, with its lowest 36 atoms held, in a cell of 1.11 nm² by 25 Å, with a dipole correction. Its k-mesh is 2×2 shifted for structures and 3×3 shifted for energies, which are extrapolated from a Gaussian smearing of 0.2 eV. Each energy had a search for lower electronic states. rev-vdW-DF2's also tested for a magnet, and the other methods have spin only where it found one. Wavenumbers are with the slab held still, so by the reduced mass the stretch of a bond to one of its atoms is too low, by up to about half where that atom is much the lighter. Reactants and products are each at their lowest found, and apart, from runs that aren't among those timed here. Atoms count as bonded within 1.22 times the sum of their covalent radii plus 0.1 Å, and hollows of different stacking aren't told apart.", "search": "The learned potential PET-MAD began 18 scans and 40 guesses with the bonds half made, and refined the lowest, which it also tried at 24 other places. DFT tried 1 of the lowest paths, and a lower one may exist. Moves between sites and conformers are taken to be faster than the step. One calculator jumped between all these structures, which is the likely cause of any warning on its trajectory's energy.", "known_errors": ["Against 15 barriers of small molecules on Ru, Rh, Ir and NiAl, derived from measurements (three are those of functionals that match molecular beams, one of them RPBE), the mean absolute error was 0.41 eV (46% of the mean size) in rev-vdW-DF2, 0.50 (55%) in r²SCAN+rVV10, 0.35 (39%) in optB88-vdW and 0.16 (18%) in RPBE. On average rev-vdW-DF2 put the 7 from the gas 0.56 eV (77%) too low, the 5 splittings on the surface 0.29 eV (31%) too low and the 3 recombinations 0.28 eV (22%) too high. In rev-vdW-DF2, 29 differences between them of over 0.2 eV (0.87 on average) were 58% off, and 86% had the right sign. So rev-vdW-DF2 missed our pass mark (0.2 eV and 25%, with differences under 50% off and 85% right in sign). RPBE met it. Trends between faces are barely tested. No measured case had a halogen, a precursor or a large ligand, or was on Mo or a silicide.", "A random 162 steps were searched again on PET-MAD alone, about three times as hard and from another seed. In rev-vdW-DF2 its top was over 0.1 eV lower (about 14% of a typical barrier) in 24, and that much higher in 11. Only 10 of the lower ones were converged saddles that lead to the products, and those were at most 0.5 eV lower.", "As a test of the program alone, VASP made r²SCAN+rVV10 single points on the same structures for 1099 steps of smaller fragments without spin. Its barriers differed from our DFT code's by a mean 0.004 eV (0.6% of their mean size), and by at most 0.03."], "outcome": "On the lowest proposed path DFT couldn't converge this step's saddle, so the barrier is only an estimate, which may be too high or too low. The top is no stationary point: DFT relaxed it with its reacting coordinates held where PET-MAD's path was highest, and with springs on any other bond within the adsorbate that was about to part. Its distances from the slab were held too, as a first relaxation slid away from that point or was otherwise unsound. ", "in_rev-vdW-DF2": {"apart": {"N(CH3)2*": "N to 1 Ti", "SiCl*": "Si to 3 Si and 2 Ti"}, "at_the_top": {"bonds_to_the_slab_Å": {"N5–Ti(s)": [1.94], "Si10–Si(s)": [2.34, 2.35, 2.43], "Si10–Ti(s)": [2.69, 2.75], "Cl11–Ti(s)": [2.65]}, "own_bonds_Å": {"C1–N5": 1.46, "N5–C6": 1.45, "Si10–Cl11": 2.21}, "bader_charge_e": -0.93, "bader_charges_e": {"C1": 0.32, "N5": -1.09, "C6": 0.34, "Si10": 0.19, "Cl11": -0.71}, "work_function_eV": {"clean": 4.38, "with_it": 4.19}, "d_band_centre_of_the_bonded_atoms_when_clean_eV": 0.95, "largest_move_of_a_slab_atom_Å": 0.28, "wavenumbers_cm-1": "19 53 69 77 94 145 172 183 243 253 270 308 338 403 502 927 1026 1044 1095 1127 1215 1377 1400 1408 1422 1427 1443 2860 2866 2899 2912 2970 3020", "structure_Å": "C1 0.00 0.00 2.93; H2 -0.80 0.01 3.69; H3 -0.12 -0.91 2.33; H4 0.97 -0.07 3.45; N5 -0.05 1.19 2.10; C6 0.05 2.39 2.91; H7 -0.77 2.45 3.65; H8 1.00 2.39 3.48; H9 0.02 3.30 2.28; Si10 -2.89 0.14 0.91; Cl11 -3.57 -1.28 2.46; Ti(s) -0.36 0.96 0.20; Si(s) -1.75 -1.10 -0.71; Si(s) -4.76 0.21 -0.63; Si(s) -3.03 2.29 -0.01; Ti(s) -3.99 -2.14 0.00"}}, "notes": ["SiClN(CH3)2* has no energy, as it relaxed to SiN(CH3)2* + Cl*."], "run_times": ["a search for a fragment's poses with the learned potential PET-MAD (83 atoms): 860 s on 16 vCPUs (AMD EPYC).", "a search for a step's saddles with the learned potential PET-MAD (83 atoms): 1,381 s on 16 vCPUs (AMD EPYC).", "rev-vdW-DF2 search for a saddle and its ends in our DFT code, with the learned potential PET-MAD choosing the steps (83 atoms): 624 s on 16 vCPUs (AMD EPYC).", "rev-vdW-DF2 relaxation of a slab in our DFT code (72 atoms): 31 s on 16 vCPUs (AMD EPYC).", "rev-vdW-DF2 single point on a slab in our DFT code, with a search for lower electronic states, 3 runs (72 to 83 atoms): 14 to 344 s each on 16 vCPUs (AMD EPYC, Intel Xeon).", "r²SCAN+rVV10 single point on a slab in our DFT code, with a search for lower electronic states, 2 runs (72 to 83 atoms): 104 to 281 s each on 16 vCPUs (AMD EPYC, Intel Xeon).", "optB88-vdW single point on a slab in our DFT code, with a search for lower electronic states, 2 runs (72 to 83 atoms): 31 to 50 s each on 16 vCPUs (AMD EPYC).", "RPBE single point on a slab in our DFT code, with a search for lower electronic states, 2 runs (72 to 83 atoms): 40 to 57 s each on 16 vCPUs (Intel Xeon).", "rev-vdW-DF2 relaxation of a held top in our DFT code, with the learned potential PET-MAD choosing the steps (83 atoms): 59 s on 16 vCPUs (AMD EPYC).", "rev-vdW-DF2 force constants of an adsorbate by finite differences in our DFT code, 2 runs (83 atoms): 443 to 617 s each on 16 vCPUs (AMD EPYC, Intel Xeon)."]}